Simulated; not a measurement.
{"material": "amorphous SiO₂/largely crystalline HfO₂ with an oxide layer of 50% Ce and 50% Dy", "family": "dipole layers between amorphous silica and largely crystalline hafnia", "design": {"dopant": "Ce", "codopant": "Dy", "share": 50}, "added_cations_1e14_per_cm2": {"Ce": 3.63, "Dy": 3.63}, "method": "Learned potentials made this structure. NEP89 quenched the two films, and PET-MAD relaxed them, and then, with every mass set to 25 u, melted the middle of the stack at 5000 K, held it at 3200 K for 4.5 ps, cooled it to 1400 K in 9 ps and then to 100 K, and relaxed it. r²SCAN in our DFT code at 500 eV (PAW, Γ point, dipole correction) then relaxed it for up to 12 steps, towards 0.12 eV/Å. Atoms tagged 0 stayed where the potentials put them, and those tagged 2 moved as one body. The undoped stacks' and crystalline oxides' values were calculated beforehand in our DFT code, with the same PAW files. A threshold shift is the vacuum step of a blank, which is the same stack with a layer of HfO₂, less this stack's. The learned potential is poor for open 4f shells, so it melted Y in place of Dy, and only the DFT relaxation tells the two apart. There Dy is trivalent, with its 4f electrons held in the core, so their levels are left out of the gap.", "check_against_measurements": "This method missed its check: for six elements, differences between mean shifts were 0.32 V off, where 0.25 was allowed and predicting no change gives 0.44. That supports a large change's direction, and not its size. The other quantities are unchecked. No measured shift was compared for Ce. Measured with Dy alone, in other stacks: about −0.25 V from a 1 nm cap, of which an unknown share reached the interface (Van Elshocht et al., Journal of Vacuum Science and Technology B 27, 209, 2009).", "limits": "There is no silicon channel, gate metal or fixed charge, and the layer was put at the interface by hand. The potentials have no explicit long-range electrostatics. PET-MAD's energies favour large dipoles more than r²SCAN's do, so it probably exaggerates differences between layers. The slab's free faces can set its gap. The melt's height is fixed by an assumed volume for each oxide, which the added thickness mostly repeats.", "note": "This is one small glass. Its step scatters from glass to glass by 0.6 to 1.2 V, depending on the layer, so only the mean of many is a prediction. A state's shares are as our DFT code divides it among the atoms, and another division would give other shares.", "caution": "Some of these results are doubtful; see the notes after them.", "zero_of_the_shifts": "The blank only adds HfO₂ to HfO₂, which should shift nothing, yet its vacuum step lies 0.26 ± 0.05 V from that of the stack with no layer, for an unknown cause. So the zero of these shifts is unsure by about that much, and those from the blank were mostly more negative than the measured ones.", "threshold_shift_of_all_cells_V": {"mean": -0.493, "standard_error": 0.064, "cells": 121, "mean_from_the_stack_with_no_layer": -0.224}, "r2SCAN": {"vacuum_step_hafnia_less_silica_eV": -0.587, "slab_gap_eV": 1.744, "highest_filled_state_shares": {"O": 0.95, "Si": 0.0, "Hf": 0.04, "Ce": 0.01, "Dy": 0.0}, "lowest_empty_state_shares": {"O": 0.03, "Si": 0.0, "Hf": 0.0, "Ce": 0.96, "Dy": 0.0}, "threshold_shift_V": -0.516, "largest_force_left_eV_per_angstrom": 0.238, "dopants": {"Ce": {"effective_coordination_number": 4.72, "oxygen_bond_angstrom": 2.201, "share_of_its_oxygens_on_Si": 0.38, "share_of_its_oxygens_on_Hf": 0.38}, "Dy": {"effective_coordination_number": 5.02, "oxygen_bond_angstrom": 2.243, "share_of_its_oxygens_on_Si": 0.44, "share_of_its_oxygens_on_Hf": 0.5}}, "Si_O_Si_bridges": 40, "oxygens_on_one_Si": 16, "O_O_bonds": 0}, "structure_from_the_learned_potentials": {"cell_angstrom": [10.5, 10.5, 29.0], "elements": "O Si O Si O O Si Si O Si O Si O O O O Si O O O O Si Si O O O Si O O O O O Si O O O O Si O O O O Si O O Si Si Si O O O Si O O Si O O O O O O Si Si O O O O O Si Si Si Si O O O O O Hf O Hf O Hf O O O O Hf O O O Hf O O O Hf Hf O O O O O Hf O O O Hf O O O O O Hf Hf Hf Hf Hf Hf O O Hf O O O O Hf Hf O Hf O O Hf O Hf O O O O Hf Hf Hf O O O O O O Ce O O O O O O Dy Ce Dy O Dy O O Ce Ce Dy O O O", "tags": "1100011110000011101010000110011010101000100101000000110010011111111111001212111211112212122112111112212212221221121221222122121222221111221212111111111111111111111111", "positions_angstrom": [[9.035, 3.674, 13.231], [5.856, 3.097, 10.629], [5.775, 4.204, 5.322], [0.482, 7.724, 5.966], [7.397, 4.171, 7.332], [1.755, 1.684, 11.09], [5.437, 8.873, 10.806], [6.516, 8.284, 16.724], [3.964, 0.996, 17.661], [7.151, 4.893, 5.885], [1.87, 5.605, 8.201], [2.647, 4.184, 8.211], [4.549, 8.046, 6.223], [10.038, 4.964, 7.197], [5.24, 4.626, 10.254], [6.714, 2.934, 11.964], [5.986, 5.989, 9.681], [0.224, 9.252, 5.421], [6.521, 9.658, 9.798], [6.677, 8.81, 7.336], [5.815, 9.144, 12.309], [1.114, 0.074, 5.874], [10.056, 5.0, 5.566], [2.691, 8.866, 8.127], [0.391, 0.531, 7.242], [9.092, 7.178, 11.697], [10.28, 7.338, 12.871], [0.072, 7.45, 7.541], [1.223, 1.496, 5.093], [7.511, 5.525, 10.115], [10.22, 0.504, 12.145], [8.544, 4.627, 5.061], [2.759, 9.823, 9.422], [0.797, 4.043, 5.085], [0.921, 8.423, 12.79], [3.434, 2.932, 5.377], [4.506, 2.184, 10.817], [5.918, 7.465, 6.854], [4.088, 4.281, 7.476], [10.306, 6.548, 5.083], [9.279, 9.532, 16.392], [8.363, 1.619, 7.427], [0.286, 5.98, 8.222], [0.261, 5.796, 13.209], [2.669, 10.062, 5.927], [1.892, 9.033, 19.287], [9.507, 0.617, 8.049], [7.537, 9.067, 8.682], [5.611, 6.534, 8.147], [2.092, 7.518, 5.914], [8.942, 9.605, 8.154], [4.738, 3.371, 6.28], [6.808, 2.588, 9.394], [9.95, 1.104, 9.576], [7.131, 2.637, 7.817], [1.788, 3.089, 7.339], [10.122, 5.936, 9.677], [5.706, 2.26, 7.05], [6.842, 6.506, 5.918], [6.503, 9.663, 15.833], [3.935, 9.315, 10.4], [0.526, 0.626, 10.761], [3.033, 2.063, 10.167], [1.751, 5.381, 20.226], [2.708, 3.58, 9.684], [1.306, 9.815, 10.154], [0.622, 3.806, 14.947], [3.097, 0.885, 9.034], [10.041, 4.611, 14.104], [8.742, 6.577, 10.242], [1.808, 2.898, 5.701], [3.081, 8.616, 6.561], [6.135, 5.934, 13.5], [1.985, 9.013, 23.935], [8.995, 5.479, 20.295], [5.485, 9.011, 23.93], [7.312, 5.647, 18.234], [0.104, 6.78, 19.858], [9.032, 0.243, 20.255], [3.736, 2.614, 23.497], [8.982, 2.772, 20.016], [2.295, 4.068, 18.782], [4.189, 3.279, 19.126], [0.484, 8.603, 18.588], [3.738, 4.083, 22.106], [7.237, 4.082, 22.115], [5.52, 4.58, 18.3], [1.994, 6.57, 23.879], [0.027, 0.775, 18.062], [0.235, 4.086, 22.118], [7.235, 2.609, 23.501], [7.332, 7.253, 15.74], [5.535, 0.588, 20.223], [8.985, 6.569, 23.886], [3.924, 7.082, 19.866], [0.193, 1.747, 19.779], [2.018, 10.485, 20.026], [8.852, 2.903, 16.861], [1.973, 7.889, 20.438], [1.989, 3.762, 23.926], [7.239, 1.357, 21.915], [7.965, 0.755, 15.944], [3.744, 6.612, 21.92], [0.228, 1.36, 21.92], [9.319, 7.932, 14.074], [5.488, 5.201, 22.403], [0.233, 9.332, 22.121], [7.238, 6.61, 21.924], [6.859, 3.186, 18.843], [3.734, 9.332, 22.114], [8.983, 3.761, 23.934], [8.836, 4.143, 18.48], [9.15, 9.652, 18.492], [3.737, 7.863, 23.507], [3.776, 1.315, 19.535], [0.235, 7.865, 23.514], [8.985, 5.202, 22.41], [9.704, 1.304, 15.002], [5.487, 1.318, 23.867], [7.236, 7.862, 23.511], [3.734, 1.357, 21.915], [6.97, 2.121, 14.787], [7.238, 9.329, 22.116], [5.487, 6.568, 23.88], [0.428, 2.372, 16.358], [0.234, 2.614, 23.505], [2.063, 2.472, 20.012], [5.486, 10.445, 22.398], [0.237, 6.612, 21.929], [8.983, 9.013, 23.939], [1.984, 10.449, 22.403], [5.483, 3.76, 23.927], [7.232, 7.011, 19.801], [1.033, 7.941, 15.804], [7.496, 8.35, 18.056], [8.983, 8.065, 19.982], [1.984, 1.322, 23.871], [8.984, 10.449, 22.404], [7.318, 1.494, 19.773], [1.988, 5.202, 22.404], [4.429, 3.794, 13.93], [8.982, 1.319, 23.878], [2.324, 3.348, 16.88], [5.557, 8.102, 20.005], [5.464, 5.573, 20.206], [5.418, 4.015, 16.402], [9.602, 7.192, 16.252], [8.992, 5.325, 15.143], [5.1, 7.633, 16.976], [5.463, 7.214, 10.622], [7.685, 0.574, 18.011], [8.024, 10.374, 13.846], [3.136, 8.565, 18.392], [3.707, 2.14, 15.876], [4.042, 5.496, 12.998], [3.07, 7.243, 16.495], [3.575, 5.747, 18.232], [0.385, 9.899, 14.491], [8.102, 7.704, 9.313], [1.785, 1.033, 15.444], [8.352, 1.646, 12.86], [6.777, 4.304, 14.709], [7.121, 8.362, 13.819], [3.435, 6.619, 14.446], [0.336, 3.392, 18.426], [10.2, 5.914, 18.032]]}, "structure_after_r2SCAN": {"cell_angstrom": [10.5, 10.5, 29.0], "elements": "O Si O Si O O Si Si O Si O Si O O O O Si O O O O Si Si O O O Si O O O O O Si O O O O Si O O O O Si O O Si Si Si O O O Si O O Si O O O O O O Si Si O O O O O Si Si Si Si O O O O O Hf O Hf O Hf O O O O Hf O O O Hf O O O Hf Hf O O O O O Hf O O O Hf O O O O O Hf Hf Hf Hf Hf Hf O O Hf O O O O Hf Hf O Hf O O Hf O Hf O O O O Hf Hf Hf O O O O O O Ce O O O O O O Dy Ce Dy O Dy O O Ce Ce Dy O O O", "tags": "1100011110000011101010000110011010101000100101000000110010011111111111001212111211112212122112111112212212221221121221222122121222221111221212111111111111111111111111", "positions_angstrom": [[9.007, 3.732, 13.079], [5.81, 3.158, 10.622], [5.775, 4.204, 5.322], [0.482, 7.724, 5.966], [7.397, 4.171, 7.332], [1.742, 1.67, 11.085], [5.404, 8.899, 10.767], [6.413, 8.318, 16.716], [3.791, 0.876, 17.65], [7.151, 4.893, 5.885], [1.87, 5.605, 8.201], [2.647, 4.184, 8.211], [4.549, 8.046, 6.223], [10.038, 4.964, 7.197], [5.206, 4.649, 10.16], [6.618, 3.103, 11.994], [5.989, 5.988, 9.653], [0.224, 9.252, 5.421], [6.557, 9.659, 9.842], [6.677, 8.81, 7.336], [5.56, 9.033, 12.325], [1.114, 0.074, 5.874], [10.056, 5.0, 5.566], [2.691, 8.866, 8.127], [0.391, 0.531, 7.242], [9.108, 7.26, 11.626], [10.228, 7.4, 12.849], [0.072, 7.45, 7.541], [1.223, 1.496, 5.093], [7.493, 5.538, 10.146], [10.198, 0.452, 12.122], [8.544, 4.627, 5.061], [2.731, 9.859, 9.386], [0.797, 4.043, 5.085], [0.949, 8.399, 12.767], [3.434, 2.932, 5.377], [4.499, 2.183, 10.791], [5.918, 7.465, 6.854], [4.088, 4.281, 7.476], [10.306, 6.548, 5.083], [9.18, 9.603, 16.272], [8.363, 1.619, 7.427], [0.286, 5.98, 8.222], [0.141, 5.871, 13.267], [2.669, 10.062, 5.927], [1.806, 9.102, 19.164], [9.507, 0.617, 8.049], [7.537, 9.067, 8.682], [5.611, 6.534, 8.147], [2.092, 7.518, 5.914], [8.942, 9.605, 8.154], [4.738, 3.371, 6.28], [6.8, 2.61, 9.407], [9.944, 1.111, 9.57], [7.131, 2.637, 7.817], [1.788, 3.089, 7.339], [10.103, 5.918, 9.664], [5.706, 2.26, 7.05], [6.842, 6.506, 5.918], [6.344, 9.705, 15.834], [3.921, 9.349, 10.342], [0.512, 0.611, 10.754], [3.014, 2.075, 10.166], [1.642, 5.43, 20.089], [2.683, 3.584, 9.681], [1.289, 9.814, 10.121], [0.455, 3.849, 14.942], [3.063, 0.917, 9.005], [9.889, 4.655, 14.082], [8.735, 6.583, 10.227], [1.808, 2.898, 5.701], [3.081, 8.616, 6.561], [6.311, 6.316, 13.218], [1.884, 9.063, 23.792], [8.893, 5.529, 20.139], [5.384, 9.061, 23.788], [7.234, 5.68, 18.067], [0.029, 6.836, 19.728], [8.933, 0.316, 20.126], [3.635, 2.664, 23.354], [8.856, 2.839, 19.88], [2.182, 4.128, 18.635], [4.088, 3.32, 18.898], [0.403, 8.658, 18.462], [3.637, 4.133, 21.963], [7.136, 4.132, 21.972], [5.412, 4.655, 18.046], [1.893, 6.62, 23.737], [-0.04, 0.827, 17.964], [0.134, 4.136, 21.976], [7.134, 2.659, 23.359], [7.209, 7.324, 15.687], [5.43, 0.676, 20.096], [8.884, 6.619, 23.744], [3.879, 7.15, 19.72], [0.085, 1.827, 19.675], [1.905, 10.547, 19.925], [8.768, 2.796, 16.785], [1.904, 7.946, 20.3], [1.888, 3.812, 23.784], [7.138, 1.407, 21.773], [7.887, 0.86, 15.872], [3.642, 6.662, 21.778], [0.127, 1.41, 21.778], [9.244, 8.061, 13.992], [5.387, 5.251, 22.26], [0.132, 9.382, 21.978], [7.137, 6.66, 21.782], [6.732, 3.241, 18.65], [3.633, 9.382, 21.972], [8.882, 3.811, 23.792], [8.713, 4.176, 18.337], [9.07, 9.707, 18.405], [3.636, 7.913, 23.365], [3.656, 1.41, 19.488], [0.134, 7.915, 23.372], [8.884, 5.252, 22.268], [9.632, 1.321, 14.861], [5.386, 1.368, 23.724], [7.134, 7.912, 23.368], [3.633, 1.407, 21.772], [6.918, 2.226, 14.672], [7.136, 9.379, 21.974], [5.386, 6.618, 23.738], [0.333, 2.354, 16.298], [0.133, 2.664, 23.362], [1.953, 2.57, 19.918], [5.385, 10.495, 22.255], [0.136, 6.662, 21.786], [8.882, 9.063, 23.796], [1.883, 10.499, 22.261], [5.382, 3.81, 23.785], [7.154, 7.042, 19.67], [0.941, 7.922, 15.728], [7.457, 8.398, 17.986], [8.914, 8.113, 19.886], [1.882, 1.372, 23.729], [8.883, 10.499, 22.262], [7.202, 1.567, 19.633], [1.887, 5.252, 22.262], [4.463, 4.54, 13.494], [8.88, 1.369, 23.735], [2.214, 3.265, 16.784], [5.494, 8.162, 19.972], [5.357, 5.622, 20.001], [5.259, 4.025, 16.159], [9.467, 7.21, 16.166], [8.77, 5.334, 15.059], [5.096, 7.545, 17.172], [5.425, 7.244, 10.541], [7.58, 0.605, 17.915], [7.818, 10.5, 13.75], [3.051, 8.65, 18.258], [3.604, 1.978, 15.926], [4.224, 6.433, 12.768], [3.036, 7.372, 16.419], [3.416, 5.781, 18.051], [0.354, 9.891, 14.478], [8.076, 7.67, 9.253], [1.702, 0.98, 15.391], [8.361, 1.704, 12.795], [6.507, 4.371, 14.297], [7.029, 8.479, 13.842], [3.886, 7.446, 14.421], [0.223, 3.458, 18.302], [10.114, 5.969, 17.896]]}, "notes_on_the_results": {"known_limit": "Where our DFT code holds a lanthanide's 4f shell in the core, it uses pslibrary's PAW files with an added f projector. That projector was set by agreement with VASP, so a repeat in VASP isn't wholly independent. "}, "run_times": ["melt and quench of 2 cells with the learned potential PET-MAD, 64 runs (166 atoms): 2,069 to 6,482 s each on 4 vCPUs (AMD EPYC, Intel Xeon).", "r²SCAN relaxation in our DFT code, 128 runs (166 atoms): 449 to 12,205 s each on 16 vCPUs (AMD EPYC, Intel Xeon).", "HSE06 single point in our DFT code, 3 runs (166 atoms): 586 to 864 s each on 16 vCPUs (AMD EPYC, Intel Xeon)."]}